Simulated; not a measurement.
{"material": "amorphous Lu₀.₈Si₀.₂O₁.₆ on GaN", "family": "amorphous insulators on GaN and silicon carbide", "design": {"channel": "GaN", "host": "Lu", "guest": "Si", "share": 0.2, "nitrogen": 0}, "what": "one cell of amorphous Lu₀.₈Si₀.₂O₁.₆", "formula": "Lu32O64Si8", "method": "Quenched from the melt with the learned potential PET-MAD, which also gave the vibrations, and relaxed with its cell in r²SCAN (our DFT code). The gap with vibrations is from one snapshot, so its difference from the gap at rest is noisy. A gap is at Γ. It passes over one filled level for every 20 anions, and up to as many empty ones that are spread over fewer than ten atoms. The optical permittivity is from r²SCAN in VASP.", "check_against_measurements": {"summary": "Barriers for holes were compared with 18 photoemission values from three groups, mostly of simple oxides on GaN. A change of insulator within one group's values was 0.63 eV off, against 1.03 eV for predicting no change, but among the metal oxides alone it was hardly better than predicting no change. Barriers for electrons failed the same check (1.6 eV off, no better than no change), and oxynitrides, the interface's own dipole and the other properties are unchecked.", "properties": {"barrier for holes": {"bar": "missed, with an error in a change of 0.63 eV, where 0.5 was allowed and predicting no change gives 1.03", "least_change_taken_as_resolved": "0.65 eV"}}, "failed": {"barrier for electrons": "an error in a change of 1.63 eV, against a bar of 0.50 and 1.60 for predicting no change"}}, "known_limit": "Against 12 measured cases on GaN and SiC, ten of this method's conduction edges were within about 0.8 eV, as often high as low. MgO's was about 3 eV too low, and that of an oxide of Al and Ti 1.5 eV too high. So a change in the barrier for electrons between insulators was no better than predicting none.", "caveats": ["By our own rule, a cell is partly crystallised if its cations' strongest Bragg peak is over half a perfect crystal's. Glassy ones have 0.15 to 0.4 of it, and some lie between.", "The hybrid's gaps of these glasses can miss those of real films by about 2 eV either way. Silica's is 9.9 eV against a measured 8.9 (Afanas'ev and Stesmans, 2000), and MgO's barriers on GaN are 2.3 eV for holes and 0.1 for electrons, against a measured 1.2 and 2.8 (Supardan and colleagues, 2019)."], "quench_ps": 14.1, "partly_crystallised": false, "density_g_cm3": 8.082, "optical_permittivity_zz": 3.428, "gap_ev": {"r2scan": 4.023, "hse06": 5.193, "dielectric_dependent_pbe0": 6.332, "dielectric_dependent_pbe0_with_vibrations": 6.185}, "cations": {"Lu": {"anions_around": 6.406, "median_bond_angstrom": 2.242}, "Si": {"anions_around": 4.0, "median_bond_angstrom": 1.623}}, "largest_force_left_ev_angstrom": 0.018, "structure_from_learned_potential": {"lattice_angstrom": [[11.201, 0.0, 0.0], [0.0, 11.201, 0.0], [0.0, 0.0, 11.201]], "sites_fractional": [["O", 0.1301, 0.3794, 0.8572], ["Lu", 0.4486, 0.2065, 0.3533], ["Lu", 0.2602, 0.5249, 0.554], ["Lu", 0.7797, 0.3457, 0.8747], ["O", 0.8902, 0.2407, 0.9989], ["O", 0.933, 0.3605, 0.4954], ["O", 0.9491, 0.2196, 0.712], ["Lu", 0.7552, 0.8699, 0.0615], ["Lu", 0.0386, 0.3891, 0.6844], ["Si", 0.5443, 0.7, 0.5923], ["O", 0.1914, 0.3405, 0.5726], ["O", 0.7102, 0.0574, 0.6236], ["Lu", 0.6137, 0.0891, 0.7909], ["Lu", 0.5127, 0.4195, 0.9581], ["O", 0.5343, 0.3694, 0.286], ["O", 0.4614, 0.5774, 0.5828], ["O", 0.187, 0.7603, 0.2462], ["O", 0.5336, 0.1318, 0.1926], ["Lu", 0.8499, 0.5543, 0.5471], ["O", 0.9922, 0.1924, 0.2811], ["Lu", 0.5622, 0.4113, 0.6843], ["Lu", 0.2602, 0.2417, 0.9402], ["O", 0.0423, 0.848, 0.3976], ["O", 0.4361, 0.612, 0.8973], ["O", 0.3405, 0.0767, 0.9856], ["Si", 0.6842, 0.0451, 0.4797], ["O", 0.6476, 0.4912, 0.8346], ["Si", 0.1537, 0.8938, 0.3171], ["O", 0.3047, 0.1369, 0.4896], ["Lu", 0.262, 0.5239, 0.8822], ["O", 0.6973, 0.4203, 0.5471], ["O", 0.2163, 0.148, 0.7735], ["Lu", 0.3381, 0.2382, 0.6486], ["O", 0.2197, 0.7109, 0.5044], ["O", 0.5746, 0.7275, 0.7313], ["O", 0.2812, 0.2806, 0.2937], ["O", 0.8815, 0.654, 0.3684], ["Lu", 0.8034, 0.25, 0.5933], ["O", 0.4412, 0.0651, 0.7139], ["O", 0.4728, 0.8033, 0.5227], ["O", 0.0378, 0.0868, 0.4966], ["Si", 0.2774, 0.7433, 0.1284], ["Lu", 0.7019, 0.1526, 0.0974], ["O", 0.8899, 0.6811, 0.6786], ["Si", 0.5147, 0.7305, 0.8666], ["O", 0.2008, 0.7828, 0.0136], ["Lu", 0.926, 0.0216, 0.355], ["O", 0.3993, 0.3644, 0.7932], ["O", 0.7361, 0.7074, 0.1699], ["Lu", 0.8723, 0.5895, 0.1663], ["O", 0.7696, 0.1556, 0.4218], ["O", 0.256, 0.5412, 0.3581], ["Lu", 0.0745, 0.6453, 0.3773], ["O", 0.6673, 0.6626, 0.5242], ["O", 0.3342, 0.3972, 0.027], ["O", 0.2208, 0.9166, 0.6691], ["O", 0.6047, 0.8732, 0.1831], ["O", 0.6026, 0.4997, 0.1054], ["O", 0.4579, 0.3419, 0.5266], ["Lu", 0.0103, 0.1031, 0.0879], ["O", 0.843, 0.0196, 0.1562], ["O", 0.8596, 0.5115, 0.9835], ["O", 0.0133, 0.9862, 0.9272], ["O", 0.6698, 0.2611, 0.7333], ["O", 0.1988, 0.593, 0.7235], ["Lu", 0.4772, 0.9875, 0.0887], ["Lu", 0.8875, 0.3372, 0.3166], ["Lu", 0.7931, 0.6312, 0.8338], ["Lu", 0.5651, 0.4897, 0.431], ["O", 0.1163, 0.5709, 0.0047], ["O", 0.7469, 0.3157, 0.1808], ["Lu", 0.3565, 0.7267, 0.3728], ["Si", 0.0736, 0.7091, 0.9974], ["O", 0.2837, 0.9143, 0.3774], ["Lu", 0.7072, 0.7575, 0.3518], ["O", 0.0397, 0.7532, 0.8625], ["Lu", 0.0153, 0.3909, 0.0113], ["O", 0.3868, 0.8285, 0.1592], ["O", 0.4401, 0.8509, 0.8883], ["O", 0.971, 0.7373, 0.0922], ["Lu", 0.1457, 0.2231, 0.4167], ["Si", 0.9558, 0.8803, 0.8476], ["O", 0.542, 0.0576, 0.4547], ["Lu", 0.5421, 0.6905, 0.1341], ["O", 0.6291, 0.7269, 0.9558], ["O", 0.1027, 0.9931, 0.2295], ["O", 0.6213, 0.263, 0.9592], ["O", 0.7533, 0.9298, 0.4206], ["O", 0.7307, 0.4919, 0.306], ["O", 0.9752, 0.9063, 0.7082], ["Lu", 0.0853, 0.7379, 0.654], ["O", 0.3341, 0.6129, 0.1376], ["O", 0.6406, 0.012, 0.9716], ["O", 0.1315, 0.2557, 0.0743], ["Lu", 0.2407, 0.4313, 0.1961], ["Lu", 0.0649, 0.0684, 0.6794], ["Lu", 0.3685, 0.9677, 0.5447], ["O", 0.8651, 0.4529, 0.7337], ["O", 0.5308, 0.655, 0.3243], ["O", 0.827, 0.8305, 0.8855], ["Si", 0.6491, 0.4154, 0.2117], ["O", 0.0184, 0.4595, 0.2194], ["O", 0.0507, 0.5597, 0.5433], ["Lu", 0.3085, 0.976, 0.8288]]}, "structure_after_r2scan": {"lattice_angstrom": [[10.911, 0.104, 0.253], [0.104, 11.363, 0.44], [0.253, 0.44, 11.372]], "sites_fractional": [["O", 0.1217, 0.3677, 0.8548], ["Lu", 0.4396, 0.2199, 0.3615], ["Lu", 0.2247, 0.5197, 0.5302], ["Lu", 0.7729, 0.3281, 0.8688], ["O", 0.886, 0.2368, 0.007], ["O", 0.9446, 0.3207, 0.5006], ["O", 0.9247, 0.2109, 0.7333], ["Lu", 0.7723, 0.9053, 0.0759], ["Lu", 0.0287, 0.3705, 0.6931], ["Si", 0.5408, 0.6892, 0.5905], ["O", 0.1844, 0.3351, 0.5755], ["O", 0.6901, 0.0517, 0.6338], ["Lu", 0.5815, 0.0575, 0.805], ["Lu", 0.5247, 0.4738, 0.9835], ["O", 0.532, 0.3842, 0.2944], ["O", 0.4547, 0.5711, 0.5852], ["O", 0.231, 0.7778, 0.2243], ["O", 0.5219, 0.1486, 0.2056], ["Lu", 0.8492, 0.5642, 0.5477], ["O", 0.0032, 0.1764, 0.2871], ["Lu", 0.5493, 0.3986, 0.6982], ["Lu", 0.2783, 0.2417, 0.9376], ["O", 0.0601, 0.8932, 0.325], ["O", 0.4033, 0.6311, 0.854], ["O", 0.4024, 0.0869, 0.9398], ["Si", 0.6707, 0.0432, 0.493], ["O", 0.642, 0.4838, 0.8259], ["Si", 0.1953, 0.9184, 0.2639], ["O", 0.2917, 0.1361, 0.4926], ["Lu", 0.2602, 0.5064, 0.8491], ["O", 0.6993, 0.4135, 0.5614], ["O", 0.2017, 0.1335, 0.7922], ["Lu", 0.3327, 0.2285, 0.6476], ["O", 0.1896, 0.7281, 0.4938], ["O", 0.5915, 0.7104, 0.7188], ["O", 0.2691, 0.3029, 0.3052], ["O", 0.8748, 0.684, 0.3745], ["Lu", 0.7874, 0.2359, 0.6003], ["O", 0.4221, 0.0562, 0.6966], ["O", 0.4651, 0.7978, 0.5265], ["O", 0.0265, 0.0739, 0.5164], ["Si", 0.3057, 0.7437, 0.0998], ["Lu", 0.6989, 0.1731, 0.1108], ["O", 0.8958, 0.6863, 0.6701], ["Si", 0.5113, 0.7273, 0.8441], ["O", 0.2103, 0.7704, 0.9956], ["Lu", 0.9171, 0.0224, 0.3755], ["O", 0.3731, 0.354, 0.7818], ["O", 0.7566, 0.7326, 0.1666], ["Lu", 0.8596, 0.5798, 0.1601], ["O", 0.7594, 0.1537, 0.4336], ["O", 0.2526, 0.5651, 0.3422], ["Lu", 0.0658, 0.682, 0.3497], ["O", 0.6641, 0.656, 0.5137], ["O", 0.3425, 0.4009, 0.0182], ["O", 0.2138, 0.9082, 0.6826], ["O", 0.603, 0.8862, 0.1968], ["O", 0.6393, 0.5203, 0.1238], ["O", 0.4622, 0.3327, 0.5313], ["Lu", 0.0171, 0.1015, 0.1004], ["O", 0.8433, 0.0321, 0.1854], ["O", 0.8663, 0.5206, 0.9843], ["O", 0.9665, 0.9517, 0.9753], ["O", 0.6495, 0.2406, 0.758], ["O", 0.1685, 0.5784, 0.7022], ["Lu", 0.4722, 0.0098, 0.1084], ["Lu", 0.8972, 0.3296, 0.3243], ["Lu", 0.79, 0.6222, 0.8316], ["Lu", 0.5677, 0.4887, 0.4413], ["O", 0.1393, 0.5507, 0.002], ["O", 0.7532, 0.3127, 0.2056], ["Lu", 0.355, 0.7313, 0.38], ["Si", 0.0889, 0.6845, 0.0087], ["O", 0.3083, 0.9252, 0.3526], ["Lu", 0.7018, 0.7749, 0.3517], ["O", 0.0219, 0.7339, 0.8885], ["Lu", 0.013, 0.3833, 0.0143], ["O", 0.4142, 0.8338, 0.0776], ["O", 0.4786, 0.8661, 0.8384], ["O", 0.0169, 0.6955, 0.1336], ["Lu", 0.1312, 0.2255, 0.4308], ["Si", 0.9368, 0.8599, 0.8782], ["O", 0.5292, 0.0579, 0.4598], ["Lu", 0.5635, 0.7082, 0.1363], ["O", 0.6012, 0.6786, 0.9476], ["O", 0.1986, 0.0083, 0.1499], ["O", 0.6254, 0.3125, 0.0002], ["O", 0.7432, 0.9294, 0.4404], ["O", 0.7452, 0.4855, 0.3194], ["O", 0.9678, 0.9057, 0.7443], ["Lu", 0.0835, 0.7473, 0.6618], ["O", 0.3671, 0.6147, 0.121], ["O", 0.6467, 0.0344, 0.9921], ["O", 0.1375, 0.2462, 0.0691], ["Lu", 0.2405, 0.4494, 0.1872], ["Lu", 0.0521, 0.0645, 0.6962], ["Lu", 0.3599, 0.9648, 0.5434], ["O", 0.8659, 0.459, 0.7379], ["O", 0.5315, 0.6614, 0.3242], ["O", 0.8004, 0.8121, 0.9068], ["Si", 0.6597, 0.4193, 0.2276], ["O", 0.0143, 0.4436, 0.2082], ["O", 0.0383, 0.5432, 0.4977], ["Lu", 0.3051, 0.966, 0.8337]]}, "run_times": ["r²SCAN and HSE06 on the channel's crystal in our DFT code (4 atoms): 11 s on 16 vCPUs (Intel Xeon).", "melt, quench and vibrations of the glass with PET-MAD, 6 runs (104 atoms): 1,004 to 2,505 s each on 4 vCPUs (AMD EPYC, Intel Xeon).", "r²SCAN relaxation of the glass in our DFT code, 6 runs (104 atoms): 158 to 762 s each on 16 vCPUs (AMD EPYC, Intel Xeon).", "levels of the glass in our DFT code, once with HSE06 and twice with dielectric-dependent PBE0, 6 runs (104 atoms): 435 to 1,070 s each on 16 vCPUs (AMD EPYC, Intel Xeon).", "melt and quench of the insulator on the channel with PET-MAD, 10 runs (281 atoms): 891 to 1,695 s each on 16 vCPUs (AMD EPYC, Intel Xeon).", "r²SCAN relaxation of the stack in our DFT code, 10 runs (371 atoms): 471 to 1,704 s each on 16 vCPUs (Intel Xeon)."]}